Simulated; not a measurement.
{"material": "GeS on InSe", "family": "stacked monolayers of unlike semiconductors", "design": {"first": "InSe", "second": "GeS"}, "what": "The band offsets of one monolayer on another. The barrier for an electron is the second sheet's conduction edge less the first's, and for a hole the first's valence edge less the second's. Where a sheet's two faces are of different elements, the one named last faces the other sheet. A polar sheet's free structure may be given either way up. No sheet's stability was tested. Structures are Cartesian, in Å.", "method": "Each free sheet is relaxed in r²SCAN+rVV10 within its structure type, after a rough relaxation in PBEsol. Its band edges against the vacuum are HSE06's, with r²SCAN's shift by spin–orbit coupling. A slightly strained common cell, relaxed in r²SCAN+rVV10, adds the dipole that joining makes. It stands for a twisted or incommensurate stack, on which the spacing and binding depend. The sheets' mixing of states and screening of each other are left out, as are excitons, and an alloy is one ordered cell. All is in VASP, without spin polarisation.", "check_against_measurements": {"summary": "No barrier for electrons was scored against a measurement in this family. Five between dichalcogenides of Mo, W or Pt were missed by 0.07 eV on average (Baranowski 2017, Li 2021, Catanzaro 2023, Zhao 2024, Zhang 2025). The one that was found for another sheet, from MoS₂ into BN, is converted from two measurements for holes that disagree (Xing 2020, Huberich 2026), and the calculation is 1.3 eV under their mean. The barrier for holes failed its check, mostly through doubtful measurements that it missed by up to 2.8 eV, as from WSe₂ into SnS₂ (Zribi 2019). It was 0.4 to 0.5 eV too small into BN from three dichalcogenides (Ulstrup 2019, Sushko 2020, Magorrian 2022), and 0.4 too large from MoSe₂ into PbI₂ (Xiao 2020). From WS₂ into GaS it is 0.97 eV, against 0.58 for stoichiometric GaS and 0.92 for a sulphur-poor film (Lu 2021). The least change below is a guess from those misses. No binding energy was checked.", "properties": {"barrier for electrons": {"bar": "unchecked", "least_change_taken_as_resolved": "0.6 eV"}}, "failed": {"barrier for holes": "an error in a change of 1.12 eV, against a bar of 0.35 and 1.07 for predicting no change, mostly through three doubtful measurements among nine"}}, "first": {"name": "InSe", "formula": "InSe", "structure_type": "like GaSe, with pairs of bonded cations", "edges_against_the_facing_vacuum_eV": {"r2SCAN": {"valence": -6.247, "conduction": -4.191}, "HSE06": {"valence": -6.51, "conduction": -4.098}, "HSE06_with_spin_orbit_shift": {"valence": -6.481, "conduction": -4.092}}, "edges_in_this_cell's_zone": ["0.26 Å⁻¹ from Γ", "Γ"], "gap_eV": 2.388, "least_direct_gap_eV": 2.426, "vacuum_rise_from_far_to_facing_side_eV": 0.0, "before_relaxing": {"symbols": ["Se", "In", "In", "Se"], "cell": [[4.0348, 0.0, 0.0], [-2.0174, 3.494239, 0.0], [0.0, 0.0, 19.238218]], "positions": [[0.0, 2.329493, 7.0], [0.0, 0.0, 8.199109], [0.0, 0.0, 11.039109], [0.0, 2.329493, 12.238218]]}, "relaxed": {"symbols": ["Se", "In", "In", "Se"], "cell": [[4.011502, 0.0, 0.0], [-2.005751, 3.474063, 0.0], [0.0, 0.0, 19.338105]], "positions": [[-0.0, 2.316042, 7.0], [-0.0, 0.0, 8.276036], [-0.0, 0.0, 11.062069], [-0.0, 2.316042, 12.338105]]}}, "second": {"name": "GeS", "formula": "GeS", "structure_type": "puckered, like black phosphorus", "edges_against_the_facing_vacuum_eV": {"r2SCAN": {"valence": -5.31, "conduction": -3.317}, "HSE06": {"valence": -5.547, "conduction": -3.118}, "HSE06_with_spin_orbit_shift": {"valence": -5.545, "conduction": -3.165}}, "edges_in_this_cell's_zone": ["Γ", "0.68 Å⁻¹ from Γ"], "gap_eV": 2.38, "least_direct_gap_eV": 2.438, "vacuum_rise_from_far_to_facing_side_eV": 0.0, "before_relaxing": {"symbols": ["Ge", "S", "Ge", "S"], "cell": [[3.7125, 0.0, 0.0], [0.0, 4.095, 0.0], [0.0, 0.0, 16.385]], "positions": [[0.0, 0.1638, 9.385], [1.85625, 1.8837, 9.385], [1.85625, 2.2113, 7.0], [0.0, -0.1638, 7.0]]}, "relaxed": {"symbols": ["Ge", "S", "Ge", "S"], "cell": [[3.533215, 0.0, 0.0], [0.0, 4.599905, 0.0], [0.0, 0.0, 16.607049]], "positions": [[3.533215, 0.345989, 9.607049], [1.766607, 1.953964, 9.303468], [1.766607, 2.645942, 7.0], [-0.0, 4.253916, 7.303581]]}}, "alignment": "type II, with electrons in InSe and holes in GeS, 1.42 eV apart", "barriers_from_first_into_second_eV": {"electron": 0.959, "hole": -0.967}, "stack": {"principal_strains": [[0.0005, -0.0006], [0.0007, -0.0005]], "spacing_A": 3.287, "rigid_binding_meV_per_A2": 15.24, "rise_of_second_sheet_by_the_dipole_eV": 0.032, "before_relaxing": {"symbols": ["Se", "In", "In", "Se", "Se", "In", "In", "Se", "Se", "In", "In", "Se", "Se", "In", "In", "Se", "Se", "In", "In", "Se", "Se", "In", "In", "Se", "Se", "In", "In", "Se", "Se", "In", "In", "Se", "Se", "In", "In", "Se", "Se", "In", "In", "Se", "Se", "In", "In", "Se", "Se", "In", "In", "Se", "Se", "In", "In", "Se", "Se", "In", "In", "Se", "Ge", "S", "Ge", "S", "Ge", "S", "Ge", "S", "Ge", "S", "Ge", "S", "Ge", "S", "Ge", "S", "Ge", "S", "Ge", "S", "Ge", "S", "Ge", "S", "Ge", "S", "Ge", "S", "Ge", "S", "Ge", "S", "Ge", "S", "Ge", "S", "Ge", "S", "Ge", "S", "Ge", "S", "Ge", "S", "Ge", "S", "Ge", "S"], "cell": [[10.606543, 0.0, 0.0], [1e-06, 18.391319, 0.0], [0.0, 0.0, 25.644154]], "positions": [[6.818492, 13.574545, 7.0], [7.576103, 15.763987, 8.276036], [7.576103, 15.763987, 11.062069], [6.818492, 13.574545, 12.338105], [7.576103, 9.633548, 7.0], [8.333713, 11.82299, 8.276036], [8.333713, 11.82299, 11.062069], [7.576103, 9.633548, 12.338105], [8.333713, 5.692551, 7.0], [9.091323, 7.881994, 8.276036], [9.091323, 7.881994, 11.062069], [8.333713, 5.692551, 12.338105], [9.091323, 1.751554, 7.0], [9.848933, 3.940997, 8.276036], [9.848933, 3.940997, 11.062069], [9.091323, 1.751554, 12.338105], [3.030441, 14.88821, 7.0], [3.788052, 17.077653, 8.276036], [3.788052, 17.077653, 11.062069], [3.030441, 14.88821, 12.338105], [3.788051, 10.947213, 7.0], [4.545662, 13.136656, 8.276036], [4.545662, 13.136656, 11.062069], [3.788051, 10.947213, 12.338105], [4.545662, 7.006217, 7.0], [5.303272, 9.195659, 8.276036], [5.303272, 9.195659, 11.062069], [4.545662, 7.006217, 12.338105], [5.303272, 3.06522, 7.0], [6.060882, 5.254662, 8.276036], [6.060882, 5.254662, 11.062069], [5.303272, 3.06522, 12.338105], [6.060882, 17.515541, 7.0], [6.818492, 1.313666, 8.276036], [6.818492, 1.313666, 11.062069], [6.060882, 17.515541, 12.338105], [0.0, 12.260879, 7.0], [0.757611, 14.450322, 8.276036], [0.757611, 14.450322, 11.062069], [0.0, 12.260879, 12.338105], [0.75761, 8.319882, 7.0], [1.515221, 10.509325, 8.276036], [1.515221, 10.509325, 11.062069], [0.75761, 8.319882, 12.338105], [1.515221, 4.378885, 7.0], [2.272831, 6.568328, 8.276036], [2.272831, 6.568328, 11.062069], [1.515221, 4.378885, 12.338105], [2.272831, 0.437889, 7.0], [3.030441, 2.627331, 8.276036], [3.030441, 2.627331, 11.062069], [2.272831, 0.437889, 12.338105], [9.848933, 16.201876, 7.0], [0.0, 0.0, 8.276036], [0.0, 0.0, 11.062069], [9.848933, 16.201876, 12.338105], [3.845514, 0.515833, 16.037105], [2.077757, 2.123082, 16.340686], [2.077757, 2.814748, 18.644154], [0.31, 4.421997, 18.340573], [3.845515, 5.113663, 16.037105], [2.077757, 6.720912, 16.340686], [2.077757, 7.412578, 18.644154], [0.31, 9.019826, 18.340573], [3.845515, 9.711492, 16.037105], [2.077757, 11.318742, 16.340686], [2.077757, 12.010407, 18.644154], [0.31, 13.617656, 18.340573], [3.845515, 14.309322, 16.037105], [2.077757, 15.916571, 16.340686], [2.077757, 16.608237, 18.644154], [0.310001, 18.215486, 18.340573], [7.381029, 0.515833, 16.037105], [5.613271, 2.123082, 16.340686], [5.613271, 2.814748, 18.644154], [3.845515, 4.421997, 18.340573], [7.381029, 5.113663, 16.037105], [5.613271, 6.720912, 16.340686], [5.613271, 7.412578, 18.644154], [3.845515, 9.019826, 18.340573], [7.381029, 9.711492, 16.037105], [5.613271, 11.318742, 16.340686], [5.613271, 12.010407, 18.644154], [3.845515, 13.617656, 18.340573], [7.381029, 14.309322, 16.037105], [5.613272, 15.916571, 16.340686], [5.613272, 16.608237, 18.644154], [3.845515, 18.215486, 18.340573], [0.31, 0.515833, 16.037105], [9.148786, 2.123082, 16.340686], [9.148786, 2.814748, 18.644154], [7.381029, 4.421997, 18.340573], [0.31, 5.113663, 16.037105], [9.148786, 6.720912, 16.340686], [9.148786, 7.412578, 18.644154], [7.381029, 9.019826, 18.340573], [0.31, 9.711492, 16.037105], [9.148786, 11.318742, 16.340686], [9.148786, 12.010407, 18.644154], [7.381029, 13.617656, 18.340573], [0.31, 14.309322, 16.037105], [9.148786, 15.916571, 16.340686], [9.148786, 16.608237, 18.644154], [7.381029, 18.215486, 18.340573]]}, "relaxed": {"symbols": ["Se", "In", "In", "Se", "Se", "In", "In", "Se", "Se", "In", "In", "Se", "Se", "In", "In", "Se", "Se", "In", "In", "Se", "Se", "In", "In", "Se", "Se", "In", "In", "Se", "Se", "In", "In", "Se", "Se", "In", "In", "Se", "Se", "In", "In", "Se", "Se", "In", "In", "Se", "Se", "In", "In", "Se", "Se", "In", "In", "Se", "Se", "In", "In", "Se", "Ge", "S", "Ge", "S", "Ge", "S", "Ge", "S", "Ge", "S", "Ge", "S", "Ge", "S", "Ge", "S", "Ge", "S", "Ge", "S", "Ge", "S", "Ge", "S", "Ge", "S", "Ge", "S", "Ge", "S", "Ge", "S", "Ge", "S", "Ge", "S", "Ge", "S", "Ge", "S", "Ge", "S", "Ge", "S", "Ge", "S", "Ge", "S"], "cell": [[10.606543, 0.0, 0.0], [1e-06, 18.391319, 0.0], [0.0, 0.0, 25.250059]], "positions": [[6.816021, 13.580052, 7.007259], [7.575659, 15.770012, 8.283741], [7.57448, 15.774729, 11.074052], [6.807512, 13.573034, 12.329977], [7.574521, 9.633486, 7.005873], [8.33398, 11.825858, 8.275705], [8.347276, 11.835442, 11.057029], [7.578486, 9.646137, 12.316034], [8.332794, 5.696222, 7.006479], [9.09407, 7.884196, 8.279823], [9.106322, 7.887321, 11.061887], [8.33788, 5.70542, 12.341944], [9.090258, 1.756438, 7.008384], [9.848416, 3.946876, 8.285655], [9.854322, 3.941738, 11.076037], [9.090367, 1.748662, 12.348204], [3.026935, 14.895482, 7.002192], [3.786368, 17.081482, 8.283886], [3.789007, 17.093281, 11.070703], [3.026484, 14.899657, 12.338121], [3.787337, 10.950136, 7.005089], [4.53877, 13.142935, 8.279051], [4.534623, 13.140567, 11.061373], [3.78644, 10.958958, 12.355729], [4.549035, 7.008495, 7.001975], [5.299675, 9.197278, 8.280031], [5.28474, 9.196702, 11.067995], [4.541184, 7.010387, 12.363194], [5.305084, 3.068747, 7.008924], [6.059385, 5.257623, 8.287173], [6.053092, 5.256535, 11.077132], [5.306976, 3.067294, 12.362109], [6.060122, 17.52079, 7.005518], [6.817027, 1.316679, 8.28714], [6.81131, 1.308317, 11.075175], [6.055243, 17.516991, 12.365614], [0.00453, 12.261014, 7.00488], [0.756104, 14.448882, 8.283866], [0.747466, 14.447161, 11.072559], [0.001155, 12.255344, 12.363951], [0.760478, 8.324909, 7.003294], [1.516243, 10.510773, 8.287128], [1.510401, 10.503313, 11.076808], [0.766471, 8.306212, 12.353108], [1.514983, 4.379997, 7.006325], [2.274219, 6.570803, 8.279471], [2.279329, 6.564155, 11.064354], [1.528431, 4.377746, 12.351649], [2.271614, 0.437427, 7.0], [3.029081, 2.624203, 8.28133], [3.041042, 2.630191, 11.069862], [2.265358, 0.445503, 12.350425], [9.849614, 16.203128, 7.004946], [10.605773, 0.001865, 8.278575], [10.60323, 18.390648, 11.064098], [9.852305, 16.204016, 12.357774], [3.863946, 0.503234, 15.623907], [2.079816, 2.119188, 15.888525], [2.081708, 2.804556, 18.208189], [0.31546, 4.423742, 17.949529], [3.857494, 5.115703, 15.604814], [2.072198, 6.717742, 15.886128], [2.08021, 7.403477, 18.208535], [0.310898, 9.019896, 17.945755], [3.852394, 9.699317, 15.617687], [2.080459, 11.325025, 15.896379], [2.078641, 11.998964, 18.215], [0.313043, 13.616855, 17.922023], [3.85941, 14.280887, 15.641363], [2.087798, 15.919932, 15.899546], [2.080452, 16.595786, 18.214419], [0.317957, 18.217251, 17.926875], [7.39528, 0.515323, 15.63299], [5.624545, 2.125126, 15.926471], [5.606968, 2.808528, 18.234579], [3.845107, 4.420705, 17.916141], [7.38085, 5.092449, 15.644292], [5.625363, 6.72982, 15.91878], [5.601523, 7.396029, 18.237493], [3.845072, 9.020545, 17.937104], [7.376354, 9.679752, 15.688392], [5.616364, 11.328242, 15.892193], [5.601784, 11.991647, 18.217964], [3.843493, 13.621221, 17.960661], [7.395543, 14.293634, 15.675955], [5.616693, 15.917048, 15.899355], [5.607, 16.598434, 18.213221], [3.844748, 18.216904, 17.9357], [0.294105, 0.512955, 15.617188], [9.151634, 2.143379, 15.94319], [9.158065, 2.804191, 18.250059], [7.383781, 4.41646, 17.960292], [0.285072, 5.103326, 15.636902], [9.13565, 6.738414, 15.908697], [9.152539, 7.397355, 18.228262], [7.37707, 9.019357, 18.011952], [0.293499, 9.72049, 15.639201], [9.129464, 11.335164, 15.906112], [9.153921, 12.001121, 18.21907], [7.373809, 13.614011, 17.985074], [0.30172, 14.323973, 15.618259], [9.146087, 15.936458, 15.940937], [9.159191, 16.605142, 18.240838], [7.380893, 18.208125, 17.937694]]}}, "run_times": ["r²SCAN+rVV10 relaxation of a free sheet in VASP, on 8×8 k-points (4 atoms): 367 s on 16 vCPUs (AMD EPYC).", "r²SCAN and HSE06 bands of a free sheet in VASP, on 12×12 k-points (4 atoms): 353 s on 16 vCPUs (AMD EPYC).", "r²SCAN bands of a free sheet with spin–orbit coupling in VASP, on 24×24 k-points (4 atoms): 667 s on 16 vCPUs (AMD EPYC).", "r²SCAN+rVV10 relaxation of a free sheet in VASP, on 9×8 k-points (4 atoms): 2,018 s on 16 vCPUs (AMD EPYC).", "r²SCAN and HSE06 bands of a free sheet in VASP, on 14×10 k-points (4 atoms): 404 s on 16 vCPUs (AMD EPYC).", "r²SCAN bands of a free sheet with spin–orbit coupling in VASP, on 42×30 k-points (4 atoms): 2,866 s on 16 vCPUs (AMD EPYC).", "r²SCAN+rVV10 search for the stack's spacing in VASP, on 2×2 k-points (104 atoms): 6,669 s on 60 vCPUs (Intel Xeon).", "r²SCAN+rVV10 relaxation of the stack in VASP, on 2×2 k-points, 2 runs (104 atoms): 1,622 to 4,282 s each on 60 vCPUs (Intel Xeon).", "r²SCAN+rVV10 energy and dipole of the stack in VASP, on 2×2 k-points (104 atoms): 2,382 s on 60 vCPUs (AMD EPYC).", "r²SCAN+rVV10 energy and dipole of the stack's lower sheet in VASP, on 2×2 k-points (56 atoms): 2,117 s on 60 vCPUs (AMD EPYC).", "r²SCAN+rVV10 energy and dipole of the stack's upper sheet in VASP, on 2×2 k-points (48 atoms): 777 s on 60 vCPUs (Intel Xeon)."]}